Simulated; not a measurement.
{"formula": "Li3N", "space_group": "P6/mmm", "property": "how the gap and the moments change with volume and pressure", "method": {"name": "a calculation under pressure, starting from the crystal as relaxed in r²SCAN+D3", "program": "our DFT code", "run_in": "r²SCAN+D3", "as_run": ["Our DFT code calculated the response to pressure, in r²SCAN+D3."], "in_general": "The crystal is held at 2% less and more volume, or 1% if its gap is narrow, with its shape and atoms relaxed, in the ground state's own method and magnetic order. The gap is that method's own, and not a hybrid's. No slope counts where the two sides differ widely, as when another band edge or spin state takes over. Our DFT code or VASP gives each cell's forces, stress, moments and levels. Our DFT code relaxes the atoms, and our own scripts do so for VASP, whose stress they correct for its cutoff. They also choose the cells and take differences."}, "notes": ["Our DFT code calculated the response to pressure, in r²SCAN+D3.", "These calculations were built for searches that have targets. A number that is said to meet or count for no target, or not to be judged, is one that we don't rely on."], "structure": {"cell": {"a": 3.574, "c": 3.816}, "sites": [["Li", "1a", 0, 0, 0], ["Li", "2d", "1/3", "2/3", 0.5], ["N", "1b", 0, 0, 0.5]], "relaxed_in": "r²SCAN+D3", "starting_structure": "a measured one from the Crystallography Open Database"}, "values": {"gap's_slope_with_the_logarithm_of_the_volume_in_eV": null, "gap's_slope_with_pressure_in_meV_per_GPa": null, "least_direct_gap's_slope_with_the_logarithm_of_the_volume_in_eV": -3.19, "growth_of_the_moments_for_1%_more_volume_in_%": null, "bulk_modulus_under_hydrostatic_pressure_in_GPa": 59}, "notes_on_the_results": {"notes": ["Under pressure: with 2% less and more volume (steps of 0.02 in ln V), and the shape and atoms relaxed, the pressure changes by +1.23 and −1.14 GPa, which is a bulk modulus of 59.4 GPa. Each 1% of volume changes a by 0.33% and c by 0.34%.", "The r²SCAN+D3 gap changes by −6 meV when squeezed and by −58 meV when stretched. Those make no single slope, as the bottom of the conduction bands moves to another k-point when squeezed. The squeezed side alone gives a dE/d ln V of 0.32 eV and the stretched side −2.91, and neither counts for a target.", "The least direct gap changes by +64 meV when squeezed and by −63 meV when stretched, so its dE/d ln V is −3.19 eV and its dE/dP is 53.7 meV per GPa."]}, "run_times": {"this_calculation": ["Our DFT code, r²SCAN+D3 relaxation in a fixed cell, 5 runs (4 atoms, 1,210 k-points, 1 step): 2 to 3 s each on 4 vCPUs (AMD EPYC), summing to 11 s.", "Our DFT code, r²SCAN+D3 single point with band energies, 3 runs (4 atoms, 294 k-points, bands at 58 k-points): 1 s each on 4 vCPUs (AMD EPYC), summing to 3 s.", "Together these used 56 vCPU-seconds."]}}